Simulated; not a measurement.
{"formula": "Sb2Br9", "space_group": "P-3m1", "property": "plasma frequency and Fermi velocity", "method": {"name": "r²SCAN+rVV10", "program": "The DFT code and BoltzTraP2 26.3.1", "known_error": "In our tests on 28 metals, its plasma frequencies missed the measured ones by 13% in the median and were mostly too high, most of all in the magnets Fe and FeSn, at 1.7 and 2.6 times the measured."}, "notes": ["BoltzTraP2 interpolated the bands from 156 irreducible k-points. The sums over the Fermi surface are at 300 K, without spin–orbit coupling. The plasma frequency is Drude's, unscreened. All electrons are taken to have one mean free path λ, which isn't calculated. Correlations that make electrons heavier are left out."], "caution": "The crystal's structure or ground state is in some doubt; see the notes after the results.", "structure": {"cell": {"a": 7.437, "c": 9.212}, "sites": [["Sb", "2d", "1/3", "2/3", 0.1928], ["Br", "3e", 0.5, 0, 0], ["Br", "6i", 0.1658, 0.8342, 0.3292]], "relaxed_in": "r²SCAN+rVV10", "starting_structure": "a calculated one from the Materials Project"}, "values": {"plasma_frequency_eV": 1.57, "rms_fermi_velocity_1e5_m_per_s": 4.23, "resistivity_times_mean_free_path_1e-16_ohm_m2": 90.9, "lowest_plasma_frequency_eV": 0.75, "highest_plasma_frequency_eV": 1.85, "resistivity_times_mean_free_path_along_best_axis_1e-16_ohm_m2": 66.2, "resistivity_times_mean_free_path_along_worst_axis_1e-16_ohm_m2": 359}, "ground_state": {"method": "r²SCAN+rVV10", "program": "dft", "energy_above_hull_meV_per_atom": 125, "magnetic_order": "none"}, "notes_on_the_results": {"notes": ["The plasma frequency is 1.85 eV in the ab plane and 0.75 along c, with a root mean square of 1.57. On their own k-mesh, these sums have 0.21 states per eV and atom at the Fermi level.", "The resistivity times λ is 66.2 × 10⁻¹⁶ Ω m² in the ab plane and 359 along c, with a harmonic mean of 90.9.", "The remaining notes are on the crystal's structure and ground state.", "By the formula's charges, its Sb has a partly filled s shell, so in the real crystal those ions may split into two valences and open a gap. In our tests BaBiO₃, SrBiO₃ and BiO₂ were metals with one Bi site, but had gaps in lower forms with two."]}, "run_times": {"this_property": ["r²SCAN+rVV10 single point with band energies, 5 runs (11 atoms, 135 k-points): from 8 s (bands at 31 k-points) to 23 s (bands at 320 k-points) on 16 vCPUs (AMD EPYC), summing to 80 s.", "BoltzTraP2, band interpolation and Boltzmann transport, 3 runs (11 atoms, 6 bands): from 2 s (31 irreducible k-points) to 3 s (60 irreducible k-points) on 4 vCPUs (Intel Xeon), summing to 7 s.", "Together these used 22 vCPU-minutes."]}}